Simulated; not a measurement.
{"formula": "CaAgAuAl2", "space_group": "Imm2", "property": "electric field gradients and quadrupole couplings", "method": {"name": "r²SCAN", "program": "dft", "known_error": "These runs use's own PAW data, which differ from the ground state's."}, "notes": ["The gradients are for atoms at rest. Vzz is the tensor's principal value of largest size. A coupling is the size of eQVzz/h, for the isotope's tabulated quadrupole moment Q (Stone, IAEA, INDC(NDS)-0833, 2021). A site's number counts its element's sites in the structure's order.", "Spin–orbit coupling is left out, which can move the gradients at and beside Au. In our tests it moved some heavy elements' by next to nothing, and Bi's in Bi₂Se₃ by over half.", "At Ca, Ag, Al1 and Al2, a coarser mesh of k-points may change the gradient by up to a quarter, or by 0.04 × 10²¹ V/m² where it is small."], "values": {"sites": {"Ca": {"Vzz_1e21_V_per_m2": 2.04, "asymmetry": 0.09, "isotope": "43Ca", "quadrupole_coupling_size_MHz": 2.01, "highest_NQR_line_MHz": 0.43}, "Ag": {"Vzz_1e21_V_per_m2": 3.83, "asymmetry": 0.29}, "Au": {"Vzz_1e21_V_per_m2": -17.5, "asymmetry": 0.03, "Vzz_axis": "along c (towards a neighbouring Al)", "isotope": "197Au", "quadrupole_coupling_size_MHz": 232, "highest_NQR_line_MHz": 116}, "Al1": {"Vzz_1e21_V_per_m2": -1.55, "asymmetry": 0.33, "isotope": "27Al", "quadrupole_coupling_size_MHz": 5.49, "highest_NQR_line_MHz": 1.61}, "Al2": {"Vzz_1e21_V_per_m2": 1.1, "asymmetry": 0.54, "isotope": "27Al", "quadrupole_coupling_size_MHz": 3.89, "highest_NQR_line_MHz": 1.11}}}, "structure": {"cell": {"a": 4.036, "b": 4.329, "c": 11.739}, "sites": [["Ca", "2a", 0, 0, 0], ["Ag", "2b", 0, 0.5, 0.2498], ["Au", "2a", 0, 0, 0.4046], ["Al", "2a", 0, 0, 0.6168], ["Al", "2b", 0, 0.5, 0.7585]], "relaxed_in": "r²SCAN", "starting_structure": "a calculated one from the Alexandria database"}, "ground_state": {"method": "r²SCAN", "program": "dft", "energy_above_hull_meV_per_atom": 99, "magnetic_order": "none"}, "notes_on_the_results": {"notes": ["By Löwdin's projections in the DFT code, Au's d orbitals hold 9.64 electrons, and dxy + dx²−y² − (dxz + dyz)/2 − dz² is +0.05, with z along the axis of Vzz. These counts move charge from anions to cations, so they compare only between sites with like neighbours, and to about 0.03 electron. A positive imbalance makes Vzz more positive, but uneven p orbitals, which aren't counted, often outweigh it.", "The gradient at Au is less sure than the known error says. Those of linear gold(I) were 11 to 38% too small, and those of square-planar gold(III) up to 1.9 mm/s off, most of all where the measured one is near zero."]}, "run_times": {"this_property": ["r²SCAN single point with electric field gradients (5 atoms, 3,840 k-points): 3.4 min on 4 vCPUs (Intel Xeon).", "r²SCAN single point with electric field gradients on a coarser k-mesh as a check (5 atoms, 1,920 k-points): 45 s on 4 vCPUs (Intel Xeon).", "r²SCAN single point (5 atoms, 864 k-points): 23 s on 4 vCPUs (AMD EPYC).", "Together these used 18 vCPU-minutes."]}}